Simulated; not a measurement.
{"formula": "AgCoCl4", "space_group": "P2/c", "property": "magnetic ground state among collinear orders", "method": {"name": "r²SCAN+U+rVV10 (U = 2.3 eV on Co)", "program": "dft", "known_error": "On oxides and halides with a U in our tests, it told rightly whether a magnet has a net moment or is an antiferromagnet in 158 of 184, missed measured ordered moments by 0.3 μB on average, and gave an order to 10 of 11 that really have none. Its competing phases and elements may have used any of our builds. Put on one zero, their energies agreed within 0.13 meV per atom in nine of ten, but about one magnetic run in fifty ended in another state."}, "notes": ["The moments are spins alone, and a site's is that within a sphere whose radius is about 0.4 of its atom's shortest bond.", "A label such as Cl2 counts that element's sites, in the structure's order.", "With a U, an order of the d orbitals can distort a crystal far more than it really does."], "caution": "Some of these results are doubtful; see the notes after them.", "values": {"magnetic_order": "antiferromagnetic", "kind_of_order_is_decided_in_this_method": true, "net_moment_μB_per_formula_unit": 0.0, "site_moments_μB": {"Ag": [0.37, -0.37], "Co": [2.67, -2.67], "Cl2": [0.16, -0.16], "Cl1": [0.18, -0.18]}, "list_of_orders": [{"order": "the ground state's order (spins opposed in none of the Ag–Co pairs at 3.56 Å, none of the Ag–Ag pairs at 3.67 Å and all at 6.07 Å)", "energy_meV_per_magnetic_atom": -6.7}, {"order": "spins opposed in 1/4 of the Ag–Co pairs at 3.56 Å, none of the Ag–Ag pairs at 3.67 Å and all at 6.07 Å", "energy_meV_per_magnetic_atom": -2.2}, {"order": "parallel spins", "energy_meV_per_magnetic_atom": 0}, {"order": "spins opposed in all of the Ag–Co pairs at 3.56 Å, none of the Ag–Ag pairs at 3.67 Å and all at 6.07 Å", "energy_meV_per_magnetic_atom": 9.9}, {"order": "Ag opposed to Co (spins opposed in all of the Ag–Co pairs at 3.56 Å, none of the Ag–Ag pairs at 3.67 Å and none at 6.07 Å)", "energy_meV_per_magnetic_atom": 16.0}]}, "structure": {"cell": {"a": 6.033, "b": 3.672, "c": 12.725, "beta": 108.53}, "sites": [["Ag", "2a", 0, 0, 0], ["Co", "2e", 0, 0.4333, 0.25], ["Cl", "4g", 0.2296, 0.069, 0.8674], ["Cl", "4g", 0.252, 0.4142, 0.1367]], "relaxed_in": "r²SCAN+U+rVV10 (U = 2.3 eV on Co)", "starting_structure": "a calculated one from the Alexandria database"}, "ground_state": {"method": "r²SCAN+U+rVV10", "program": "dft", "energy_above_hull_meV_per_atom": 16}, "notes_on_the_results": {"notes": ["By their coarse meshes of k-points, the list's energies can be several meV off.", "The crystal's relaxation began in space group P-42c with 12 atoms in the primitive cell, and didn't keep that symmetry.", "Spins are parallel out to 3.80 Å, and opposed in all of the Ag–Ag pairs at 6.03 Å and in all of the Co–Co pairs at 6.03 Å. The spins form alternating (100) layers, 5.7 Å apart. In the usual tetragonal axes of the undistorted crystal, they are (101) layers.", "This is the lowest state found from 19 collinear starts. The list's distances and energies, per Ag or Co atom, are from rougher runs with fewer k-points, on the structure relaxed from parallel spins. With the two compared states relaxed and with the full k-points, this state lies 7.0 meV per Ag or Co atom below parallel spins. The list leaves out further states, from +1.1 up.", "The electrons with a U may settle in several states, and this is the lowest that a search found in this cell. The orbitals with a U have less symmetry than the starting structure, and the atoms were free to follow. A run that starts from free atoms' orbitals, with high parallel spins, ends instead in another insulating state. That lies 3 meV per atom above the lowest state that a search of the orbitals finds, with both on a starting guess that a learned potential had relaxed and DFT hadn't.", "The crystal has moments on Ag, which has no U, and in our tests on such compounds the gap in r²SCAN+U+rVV10 was typically a third of HSE06's."]}}